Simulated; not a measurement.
{"formula": "SrHf(PO4)2", "space_group": "C2/m", "property": "infrared spectrum", "method": {"name": "r²SCAN, from the harmonic vibrations at Γ and the Born charges", "program": "dft", "known_error": "In our tests of r²SCAN on 200 measured infrared and Raman lines of 41 crystals, half of the frequencies were within 1.6% and nine in ten within 7%, soft ones worst, but no intensity was compared with a measurement."}, "notes": ["By symmetry, the optical modes are 9Ag + 6Bg, seen in Raman spectra alone; and 7Au + 11Bu, seen in infrared spectra alone.", "Only a few kinds of bond are examined in naming a mode's motion, so it may also stretch others.", "The lines are at their harmonic, transverse frequencies, and a negative one is imaginary. Stability away from Γ wasn't calculated. Intensities are areas, averaged over directions and for a mole of the formula as it's written. A relative one has the largest as 100, and is null where symmetry forbids the line. Brackets give the direction of the field that is absorbed. Only the main shares of the kinetic energy are given.", "The values leave out spin–orbit coupling.", "The remaining notes are on the crystal's structure and ground state.", "The gap in r²SCAN is typically 20 to 30% too narrow, by our tests."], "caution": "Some of these results are doubtful; see the notes after them.", "structure": {"cell": {"a": 8.315, "b": 5.318, "c": 7.528, "beta": 92.39}, "sites": [["Sr", "2a", 0, 0, 0], ["Hf", "2c", 0, 0, 0.5], ["P", "4i", 0.3636, 0, 0.7277], ["O", "4i", 0.2358, 0, 0.575], ["O", "4i", 0.2985, 0, 0.9111], ["O", "8j", 0.0304, 0.2625, 0.2977]], "relaxed_in": "r²SCAN", "starting_structure": "a calculated one, made by putting other elements into a structure from the Materials Project or the Crystallography Open Database and relaxing it with the learned potential PET-OMat"}, "values": {"infrared_active_lines": 18, "strongest_line_cm-1": null, "as_calculated_for_the_unstable_structure": {"strongest_line_cm-1": 941, "its_intensity_km_per_mol": 2830, "total_intensity_km_per_mol": 10429, "highest_polar_longitudinal_frequency_cm-1": 1211, "lines": [{"frequency_cm-1": -32, "symmetry": "Au (∥ b)", "relative_intensity": 4, "raman_active": false, "kinetic_energy": "Sr 52%, O 42%"}, {"frequency_cm-1": 85, "symmetry": "Bu (⊥ b)", "relative_intensity": 1, "raman_active": false, "kinetic_energy": "Sr 76%, Hf 18%"}, {"frequency_cm-1": 99, "symmetry": "Au (∥ b)", "relative_intensity": 0, "raman_active": false, "kinetic_energy": "O 55%, Hf 25%, Sr 20%"}, {"frequency_cm-1": 125, "symmetry": "Bg", "relative_intensity": null, "raman_active": true, "kinetic_energy": "O 100%", "motion": "turns PO₄ groups"}, {"frequency_cm-1": 133, "symmetry": "Bu (⊥ b)", "relative_intensity": 5, "raman_active": false, "kinetic_energy": "O 63%, Sr 22%"}, {"frequency_cm-1": 141, "symmetry": "Ag", "relative_intensity": null, "raman_active": true, "kinetic_energy": "O 79%, P 21%"}, {"frequency_cm-1": 183, "symmetry": "Bu (⊥ b)", "relative_intensity": 3, "raman_active": false, "kinetic_energy": "Sr 60%, O 23%, Hf 16%"}, {"frequency_cm-1": 190, "symmetry": "Au (∥ b)", "relative_intensity": 2, "raman_active": false, "kinetic_energy": "O 88%", "motion": "turns PO₄ groups"}, {"frequency_cm-1": 194, "symmetry": "Bg", "relative_intensity": null, "raman_active": true, "kinetic_energy": "O 77%, P 23%", "motion": "shifts PO₄ groups"}, {"frequency_cm-1": 214, "symmetry": "Bu (⊥ b)", "relative_intensity": 21, "raman_active": false, "kinetic_energy": "O 43%, Hf 43%"}, {"frequency_cm-1": 214, "symmetry": "Ag", "relative_intensity": null, "raman_active": true, "kinetic_energy": "O 72%, P 28%", "motion": "shifts PO₄ groups"}, {"frequency_cm-1": 233, "symmetry": "Au (∥ b)", "relative_intensity": 18, "raman_active": false, "kinetic_energy": "O 68%, Hf 28%"}, {"frequency_cm-1": 267, "symmetry": "Bg", "relative_intensity": null, "raman_active": true, "kinetic_energy": "O 97%", "motion": "turns PO₄ groups"}, {"frequency_cm-1": 322, "symmetry": "Bu (⊥ b)", "relative_intensity": 14, "raman_active": false, "kinetic_energy": "O 55%, Hf 36%"}, {"frequency_cm-1": 357, "symmetry": "Ag", "relative_intensity": null, "raman_active": true, "kinetic_energy": "O 80%, P 20%"}, {"frequency_cm-1": 401, "symmetry": "Bu (⊥ b)", "relative_intensity": 4, "raman_active": false, "kinetic_energy": "O 99%", "motion": "bends PO₄ groups"}, {"frequency_cm-1": 420, "symmetry": "Ag", "relative_intensity": null, "raman_active": true, "kinetic_energy": "O 100%", "motion": "bends PO₄ groups"}, {"frequency_cm-1": 433, "symmetry": "Au (∥ b)", "relative_intensity": 7, "raman_active": false, "kinetic_energy": "O 97%", "motion": "bends PO₄ groups"}, {"frequency_cm-1": 469, "symmetry": "Bg", "relative_intensity": null, "raman_active": true, "kinetic_energy": "O 100%", "motion": "bends PO₄ groups"}, {"frequency_cm-1": 524, "symmetry": "Bu (⊥ b)", "relative_intensity": 11, "raman_active": false, "kinetic_energy": "O 68%, P 31%", "motion": "bends PO₄ groups"}, {"frequency_cm-1": 544, "symmetry": "Ag", "relative_intensity": null, "raman_active": true, "kinetic_energy": "O 70%, P 30%", "motion": "bends PO₄ groups"}, {"frequency_cm-1": 572, "symmetry": "Au (∥ b)", "relative_intensity": 2, "raman_active": false, "kinetic_energy": "O 63%, P 35%", "motion": "bends PO₄ groups"}, {"frequency_cm-1": 575, "symmetry": "Bg", "relative_intensity": null, "raman_active": true, "kinetic_energy": "O 63%, P 37%", "motion": "bends PO₄ groups"}, {"frequency_cm-1": 628, "symmetry": "Bu (⊥ b)", "relative_intensity": 11, "raman_active": false, "kinetic_energy": "O 67%, P 30%", "motion": "bends PO₄ groups"}, {"frequency_cm-1": 655, "symmetry": "Ag", "relative_intensity": null, "raman_active": true, "kinetic_energy": "O 77%, P 23%", "motion": "bends PO₄ groups"}, {"frequency_cm-1": 941, "symmetry": "Au (∥ b)", "relative_intensity": 100, "raman_active": false, "kinetic_energy": "O 59%, P 40%", "motion": "stretches P–O antisymmetrically"}, {"frequency_cm-1": 959, "symmetry": "Bu (⊥ b)", "relative_intensity": 57, "raman_active": false, "kinetic_energy": "O 74%, P 26%", "motion": "stretches P–O"}, {"frequency_cm-1": 963, "symmetry": "Bg", "relative_intensity": null, "raman_active": true, "kinetic_energy": "O 64%, P 36%", "motion": "stretches P–O antisymmetrically"}, {"frequency_cm-1": 989, "symmetry": "Ag", "relative_intensity": null, "raman_active": true, "kinetic_energy": "O 76%, P 24%", "motion": "stretches P–O"}, {"frequency_cm-1": 1026, "symmetry": "Bu (⊥ b)", "relative_intensity": 51, "raman_active": false, "kinetic_energy": "O 87%", "motion": "stretches P–O"}, {"frequency_cm-1": 1052, "symmetry": "Ag", "relative_intensity": null, "raman_active": true, "kinetic_energy": "O 89%", "motion": "stretches P–O"}, {"frequency_cm-1": 1124, "symmetry": "Bu (⊥ b)", "relative_intensity": 56, "raman_active": false, "kinetic_energy": "O 58%, P 42%", "motion": "stretches P–O antisymmetrically"}, {"frequency_cm-1": 1209, "symmetry": "Ag", "relative_intensity": null, "raman_active": true, "kinetic_energy": "O 57%, P 43%", "motion": "stretches P–O antisymmetrically"}]}}, "ground_state": {"method": "r²SCAN", "program": "dft", "energy_above_hull_meV_per_atom": 9, "magnetic_order": "none"}, "notes_on_the_results": {"notes": ["No line or strength counts as a value, since the structure is unstable.", "The Born charges, as means over directions and each element's atoms, are 2.58 for Sr, 5.15 for Hf, 3.85 for P and −1.93 for O. A line's dipole needn't follow from the mean Born charges, since their principal values run from −3.77 to −1.08 for O.", "An imaginary frequency means that in r²SCAN the crystal would distort along that vibration. Moving the atoms along the vibration at 32i cm⁻¹ would lower the space group to C2."]}, "run_times": {"this_property": ["r²SCAN DFPT Γ-point phonons, permittivity and Born charges with their ground state (12 atoms, 63 k-points, further k-points of its own for the field's response): 21 s on 16 vCPUs (AMD EPYC)."]}}